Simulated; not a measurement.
{"formula": "Sc6SnGe2Se3", "space_group": "C2/m", "property": "relaxed structure and formation energy", "method": {"name": "r²SCAN", "program": "dft", "known_error": "On compounds other than oxides and halides in our tests, it missed measured formation enthalpies by 0.06 eV per atom and volumes by 1.6% on average. Its competing phases and elements may have used any of our builds. Put on one zero, their energies agreed within 0.13 meV per atom in nine of ten, but about one magnetic run in fifty ended in another state."}, "notes": ["A learned potential took the relaxation's first steps, and DFT finished it. No distortion of lower symmetry was looked for, except any that an order of spins or orbitals brings, so the crystal may be unstable against one.", "The values with spin–orbit coupling rest on a further run, with no atom moved. All the others leave it out.", "The hull is built from a list of measured and predicted phases of these elements, in the same method. Most of those were relaxed by a learned potential and then loosely by DFT, which in a few left the potential's cell as it was.", "In our tests the cohesive energies of 22 transition metals missed by 0.4 eV per atom on average, and a compound carries its elements' errors in proportion.", "The states at the Fermi level are averaged over about 0.1 eV.", "A label such as Sc1 counts that element's sites, in the structure's order.", "Our list of phases has no other structure of this formula, so none was compared."], "structure": {"cell": {"a": 17.261, "b": 3.897, "c": 7.957, "beta": 104.07}, "sites": [["Sc", "4i", 0.1719, 0, 0.5752], ["Sc", "4i", 0.1705, 0, 0.0975], ["Sc", "4i", 0.496, 0, 0.7386], ["Sn", "2a", 0, 0, 0], ["Ge", "4i", 0.3334, 0, 0.666], ["Se", "2c", 0, 0, 0.5], ["Se", "4i", 0.3341, 0, 0.1683]], "relaxed_in": "r²SCAN", "before_relaxation": {"source": "a calculated one from the Alexandria database", "space_group": "C2/m", "cell": {"a": 17.286, "b": 3.897, "c": 7.981, "beta": 104.37}, "sites": [["Sc", "4i", 0.1714, 0, 0.5756], ["Sc", "4i", 0.1716, 0, 0.0962], ["Sc", "4i", 0.4968, 0, 0.7365], ["Sn", "2a", 0, 0, 0], ["Ge", "4i", 0.3337, 0, 0.6671], ["Se", "2c", 0, 0, 0.5], ["Se", "4i", 0.3345, 0, 0.1687]]}}, "values": {"formation_energy_eV_per_atom": -1.347, "energy_above_hull_meV_per_atom": 45, "cohesive_energy_eV_per_atom": 4.91, "band_gap_eV": 0.0, "states_at_fermi_level_per_eV_per_atom": 0.2, "unenhanced_sommerfeld_coefficient_mJ_per_K2_per_mol_of_atoms": 0.48, "density_g_per_cm3": 4.93, "volume_Å3_per_atom": 21.63, "magnetic_order": "none", "formation_energy_with_spin_orbit_eV_per_atom": -1.348, "band_gap_with_spin_orbit_eV": 0.0, "states_at_fermi_level_with_spin_orbit_per_eV_per_atom": 0.21, "dimensions_of_bonding": 3, "is_polar": false, "nearest_neighbours_Å": {"Sc–Ge": 2.7, "Sc–Se": 2.73, "Sc–Sn": 2.84}, "neighbours": {"Sc1": "3 Ge (1 at 2.70 and 2 at 2.72 Å) and 3 Se (2 at 2.84 and 1 at 2.88 Å)", "Sc2": "2 Ge at 2.72 Å, 3 Se (1 at 2.74 and 2 at 2.86 Å) and 1 Sn at 2.85 Å", "Sc3": "1 Ge at 2.72 Å, 3 Se (2 at 2.73 and 1 at 2.85 Å) and 2 Sn at 2.84 Å", "Sn": "6 Sc (4 at 2.84 and 2 at 2.85 Å) [octahedron, angles 87 to 93°]", "Ge": "6 Sc (1 at 2.70 and 5 at 2.72 Å) [octahedron]", "Se1": "6 Sc (4 at 2.73 and 2 at 2.88 Å) [SeSc₆ octahedron, angles 87 to 93°]", "Se2": "6 Sc at 2.74 to 2.86 Å [SeSc₆ octahedron, angles 86 to 94°]"}, "shortest_distances_of_other_pairs_Å": {"Sc–Sc": 3.75, "Sn–Sn": 3.9, "Ge–Ge": 3.9, "Sn–Ge": 3.93}, "lowest_mixture_of_other_formulas": [{"formula": "Sc3GeSe2", "space_group": "Immm", "share_of_atoms": 0.75, "formation_energy_eV_per_atom": -1.603, "structure_is_from": "OQMD"}, {"formula": "ScSn", "space_group": "I4_1/amd", "share_of_atoms": 0.167, "formation_energy_eV_per_atom": -0.695, "structure_is_by_analogy": true}, {"formula": "ScGe", "space_group": "Cmcm", "share_of_atoms": 0.083, "formation_energy_eV_per_atom": -0.895, "structure_is_from": "the Materials Project"}], "energy_above_that_mixture_meV_per_atom": 45}, "notes_on_the_results": {"notes": ["Through its 3 Se, each Sc shares edges with 3 Sc, and corners with 9 Sc (Sc–Se–Sc 86 to 180°). That count leaves out Sn and Ge.", "The formation energy is relative to hcp Sc (ferromagnetic in r²SCAN, unlike the real metal; the moments lower that metal by about 40 meV per Sc atom), grey Sn, diamond Ge and trigonal Se.", "No lower state came from starting with parallel spins."]}, "run_times": {"relaxation_and_ground_state": ["The learned potential PET-MAD, first guess at the structure, which DFT may not use (12 atoms): 16 s on 4 vCPUs (AMD EPYC).", "r²SCAN single point, 2 runs (12 atoms): 23 s (36 k-points, spin-polarised) and 25 s (135 k-points, light settings) on 4 vCPUs (Intel Xeon).", "r²SCAN single point, 3 runs (12 atoms): from 8 s to 25 s (both of those: 135 k-points, spin-polarised, light settings) on 16 vCPUs, summing to 51 s.", "r²SCAN relaxation (12 atoms, 160 k-points, 5 steps): 17 s on 16 vCPUs (AMD EPYC).", "r²SCAN single point with band energies (12 atoms, 200 k-points, bands at 282 k-points): 17 s on 16 vCPUs (Intel Xeon).", "r²SCAN single point with density of states (12 atoms, 80 k-points, 640-point k-mesh for the density of states): 12 s on 16 vCPUs (AMD EPYC).", "r²SCAN+SOC single point with density of states (12 atoms, 80 k-points, 640-point k-mesh for the density of states): 33 s on 16 vCPUs (AMD EPYC).", "Together these used 39 vCPU-minutes."]}}